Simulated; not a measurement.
{"formula": "CdIn2Te4", "space_group": "I-4", "property": "relaxed structure and ground state", "method": {"name": "BEEF-vdW", "program": "VASP 6.6.1", "in_general": "The crystal is relaxed with density functional theory in VASP, a plane-wave PAW code, using BEEF-vdW, a nonlocal van der Waals functional that was trained on molecules, solids and surfaces, with spin. DFT starts from a learned potential's guess (PET-MAD or PET-OMat) where that lies near the starting structure, and from the starting structure too where the guess goes far. A few collinear magnetic orders are tried wherever a moment survives, and the relaxation keeps the starting symmetry unless such an order lowers it. All this is at 0 K, for perfectly ordered crystals, without zero-point energy, spin–orbit coupling or a Hubbard U. VASP gives the energies, forces and stresses, and our own optimiser moves the atoms and the cell, with the stress corrected for the finite cutoff.", "caveats": ["Spin–orbit coupling, which is left out, may narrow this gap. In our tests on 257 tellurides, pooled over methods from PBE and r²SCAN to hybrids and G₀W₀, it took 0.2 eV off the gap in the median, and up to 0.6."]}, "values": {"volume_Å3_per_atom": 38.03, "density_g_per_cm3": 5.32, "formation_energy_eV_per_atom": -0.384, "band_gap_eV": 0.8, "least_direct_gap_eV": 0.8, "magnetic_order": "none"}, "structure": {"cell": {"a": 6.452, "c": 12.792}, "sites": [["Cd", "2a", 0, 0, 0], ["In", "2b", 0, 0, 0.5], ["In", "2c", 0, 0.5, 0.25], ["Te", "8g", 0.2249, 0.2702, 0.6371]], "relaxed_in": "BEEF-vdW", "starting_structure": "a measured one from the Crystallography Open Database", "before_relaxation": {"space_group": "I-4", "cell": {"a": 6.205, "c": 12.401}, "sites": [["Cd", "2a", 0, 0, 0], ["In", "2b", 0, 0, 0.5], ["In", "2c", 0, 0.5, 0.25], ["Te", "8g", 0.24, 0.26, 0.63]]}}, "measured": ["Measured at an unlisted temperature: a = 6.205 Å and c = 12.401 Å (Hahn et al., Zeitschrift für anorganische und allgemeine Chemie 279, 241, 1955; COD 1537379). The relaxed volume is 11.5% larger. In the measured cell, the relaxed fractional coordinates put every atom within 0.15 Å of its measured place."], "notes_on_the_results": {"notes": ["Relaxed CdIn₂Te₄: space group I-4, 7 atoms in the primitive cell, 38.03 Å³ per atom, 5.32 g/cm³", "Neighbours: Cd has 4 Te at 2.90 Å [CdTe₄ tetrahedron]. In1 has 4 Te at 2.87 Å [InTe₄ tetrahedron, angles 105 to 112°]. In2 has 4 Te at 2.88 Å [InTe₄ tetrahedron, angles 105 to 120°]. Te has 2 In at 2.87 and 2.88 Å and 1 Cd at 2.90 Å.", "Formation energy: −0.384 eV per atom, from hcp Cd (space group P6_3/mmc), tetragonal In (space group I4/mmm) and trigonal Te (space group P3_121).", "Magnetism: no moments survive from a start with parallel spins.", "Band gap (BEEF-vdW): 0.80 eV, direct, at Γ. Spin–orbit coupling, which is left out, may narrow this gap. In our tests on 257 tellurides, pooled over methods from PBE and r²SCAN to hybrids and G₀W₀, it took 0.2 eV off the gap in the median, and up to 0.6."]}, "run_times": {"this_calculation": ["VASP, BEEF-vdW single point, 2 runs (7 atoms): 26 s (16 k-points, spin-polarised, light settings) and 84 s (128 k-points) on 16 vCPUs (AMD EPYC).", "The learned potential PET-OMat, finite-difference Hessian to precondition DFT's relaxation, 2 runs (7 atoms): 5 to 6 s each on 4 vCPUs (AMD EPYC).", "VASP, BEEF-vdW relaxation, 2 runs (7 atoms): 2.0 min (36 k-points, 4 steps) and 2.9 min (75 k-points, 3 steps) on 16 vCPUs (AMD EPYC).", "VASP, BEEF-vdW single point with band energies (7 atoms, 75 k-points, bands at 83 k-points): 87 s on 16 vCPUs (AMD EPYC).", "Together these used 2.2 vCPU-hours."]}}